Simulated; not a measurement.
{"formula": "NiRhPd", "space_group": "Pmm2", "property": "orbital make-up of the electronic states", "method": {"name": "r²SCAN, with Löwdin's projections of the states", "program": "our DFT code", "known_error": "In our tests on 61 crystals, our DFT code and VASP agreed within 0.05 eV on a centre and 1 point on a share nine times in ten, but another choice of orbitals often changes a share by 10 to 60% of itself, and typically moves a centre by 0.1 eV, or by 0.3 for an early metal's d and 0.7 for a metal's p."}, "notes": ["Our DFT code projects the states on free atoms' orbitals, made orthogonal by Löwdin's method, and our own script averages over energy, so counts and shares are approximate.", "A shell's centre is the mean energy of the middle 80% of its filled states, over all its element's atoms, and its marks are the means around their 10% and 90% points. Its count includes its share of the bonds, so a formally empty shell has one too.", "Energies are from the Fermi level, and states are counted down to −12 eV. A shell may have gaps between its marks, so its centre is a mean and needn't be a level. Weight in a distant band can pull a mark far out, and the centre too.", "Densities of states are of both spins, and are converged to about 5%, except beside narrow peaks and in dips. Those at the Fermi level are averaged over about 0.1 eV, so beside a steep edge they take in its tail.", "The rest of the states lies in shells that aren't named, such as most elements' outer s, or in no orbital, as between the atoms. Most metals' empty p shells aren't projected on, so their neighbours' counts and shares take in part of that weight.", "The remaining notes are on the crystal's structure and ground state.", "r²SCAN can give a metal moments that are too large, or that the real one lacks, and can choose the wrong order."], "caution": "The crystal's structure or ground state is in some doubt; see the notes after the results.", "structure": {"cell": {"a": 2.683, "b": 3.717, "c": 8.007}, "sites": [["Ni", "1a", 0, 0, 0], ["Ni", "1d", 0.5, 0.5, 0.1566], ["Rh", "1a", 0, 0, 0.3081], ["Rh", "1d", 0.5, 0.5, 0.475], ["Pd", "1a", 0, 0, 0.6584], ["Pd", "1d", 0.5, 0.5, 0.8425]], "relaxed_in": "r²SCAN", "starting_structure": "a calculated one from the Alexandria database"}, "values": {"filled_shells": {"Ni 3d": {"electrons_per_atom": 8.7, "centre_eV": -2.17, "lower_mark_eV": -4.2, "upper_mark_eV": -0.6}, "Rh 4d": {"electrons_per_atom": 8.2, "centre_eV": -2.93, "lower_mark_eV": -5.3, "upper_mark_eV": -0.6}, "Pd 4d": {"electrons_per_atom": 9.3, "centre_eV": -3.05, "lower_mark_eV": -5.1, "upper_mark_eV": -0.8}}, "states_at_the_fermi_level_per_eV_per_atom": 1.16, "mean_states_per_eV_per_atom_in_ranges_from_the_fermi_level": {"−1.5 to 0 eV": 1.6, "−0.3 to 0 eV": 1.25, "0 to 0.3 eV": 1.15, "0 to 1.5 eV": 0.73}, "shares_at_the_fermi_level_percent": {"Rh 4d": 42, "Ni 3d": 30, "Pd 4d": 21, "the rest": 6}, "states_at_the_fermi_level_per_eV_per_atom_of_its_element": {"Ni 3d": 1.06, "Rh 4d": 1.48, "Pd 4d": 0.73}}, "ground_state": {"method": "r²SCAN", "program": "our DFT code", "energy_above_hull_meV_per_atom": 62, "magnetic_order": "ferromagnetic"}, "notes_on_the_results": {"notes": ["Within 1.5 eV of the Fermi level the density of states, per eV and atom and averaged over about 0.1 eV, is highest (2.09) at the lower end of that range. Within 1.5 eV of the Fermi level it is lowest (0.28) at the upper end of that range.", "The remaining notes are on the crystal's structure and ground state.", "The ground state leaves out spin–orbit coupling, which is strong on Rh, and can change or remove the moments, and with them the order and any gap."]}, "run_times": {"this_property": ["Our DFT code, r²SCAN single point with density of states (6 atoms, 650 k-points, 3,456-point k-mesh for the density of states, spin-polarised): 2.2 min on 16 vCPUs (Intel Xeon)."]}}